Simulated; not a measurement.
{"formula": "TeSeO4", "space_group": "Cc", "property": "point defect", "of": {"defect": "Nb on Te's site"}, "method": {"name": "r²SCAN supercell at one k-point, searched from several starting structures in PBEsol, relaxed in VASP, given its energies by single points in our DFT code, corrected for its size, and set against HSE06's band edges", "program": "VASP 6.6.1 for the supercells' structures, with our DFT code for their energies, our DFT code for the band edges and the permittivity, and pydefect 0.10.1 for the correction", "known_error": "Twenty donors' levels were 0.15 eV from measured ones on average, but the seven deeper than 0.1 eV were 0.4 off and the worst 1.4; formation energies were 0.5 eV off for Schottky and Frenkel pairs, nearly all in halides, and a like calculation of neutral oxygen vacancies was 0.8 eV off. All those tests but the oxygen vacancies' had VASP's energies for the supercells, and not our DFT code's. The cells weren't relaxed again in our DFT code, which would usually change the energies only slightly. A capture's relaxation and emission peak are more sensitive to that."}, "notes": ["Where Nb has a partly filled d or f shell, its levels are less sure, since r²SCAN misplaces such a shell.", "The remaining notes are on the crystal's structure and ground state.", "The gap in r²SCAN is typically 20 to 30% too narrow, by our tests.", "With spin–orbit coupling a gap in r²SCAN is usually too narrow, so it needn't be nearer the real one than the gap without."], "caution": "Some of these results are doubtful; see the notes after them.", "structure": {"cell": {"a": 8.078, "b": 12.558, "c": 4.462, "beta": 123.4}, "sites": [["Te", "4a", 0, 0.1107, 0], ["Se", "4a", 0.0014, 0.3777, 0.2583], ["O", "4a", 0.1881, 0.3902, 0.1809], ["O", "4a", 0.3146, 0.1068, 0.3123], ["O", "4a", 0.498, 0.4528, 0.885], ["O", "4a", 0.4988, 0.2544, 0.8238]], "relaxed_in": "r²SCAN", "starting_structure": "a measured one from the Crystallography Open Database"}, "values": {"host_band_gap_eV": 4.19, "stable_charges": [1, -3], "transition_levels": [{"charges": "+1/-3", "above_valence_band_eV": 2.64, "below_conduction_band_eV": 1.55}], "formation_energy_with_fermi_level_at_valence_band_top_eV": {"+1": -0.96, "0": 2.08, "-1": 4.73, "-2": 7.21, "-3": 9.58}, "formation_energy_with_fermi_level_in_mid_gap_eV": 1.14, "growth_for_these_energies": {"favours_the_defect": "most", "chemical_potentials_from_elements_at_0_K_eV": {"Nb": -7.35, "Te": -0.98}, "in_equilibrium_with": ["elemental Se", "solid Te₃SeO₈ from the Materials Project", "solid Nb₂O₂(Se₂O₅)(SeO₃)₂ from the Materials Project"]}, "capture_of_a_carrier": {"charge_before": -3, "captures": "hole", "zero_phonon_line_eV": 2.38, "relaxation_energy_eV": 0.66, "mean_phonon_energy_meV": 51, "huang_rhys_factor": null, "classical_barrier_to_nonradiative_capture_eV": null, "emission_peak_if_radiative_eV": 1.72, "emission_width_at_300_K_eV": 0.5}}, "ground_state": {"method": "r²SCAN", "program": "our DFT code", "energy_above_hull_meV_per_atom": 0, "magnetic_order": "none"}, "notes_on_the_results": {"notes": ["Charges from +1 to −3 were calculated, in a supercell of 60 atoms whose images lie 9.8 Å apart. There, at one mean-value k-point, away from Γ, VASP relaxed 16 defect structures with PBEsol, and then, with r²SCAN, the best at each charge that the defect held. A relaxation stops, often at its first step in the second functional, once it is predicted to gain under 4 meV more in the first or 8 meV in the second, and that gain is counted. One that runs out of steps may have up to 50 meV left. The size correction (after Kumagai and Oba) uses a static permittivity taken as 7 to 165 by axis. In our DFT code's perturbation theory with r²SCAN a polar vibration is too near zero in frequency to fix the permittivity, and that vibration is taken as real and very soft. Of two sites it is on the one that is lowest at a charge of +1, by 0.02 eV in PBEsol. Its other charges were started only there, and on another site its levels may differ.", "Aligned by the mean electrostatic potential, HSE06's valence-band top lies 0.49 eV below r²SCAN's, and its conduction-band bottom 0.32 eV above r²SCAN's, whose gap is 3.39 eV with the supercell's settings. These values leave out spin–orbit coupling, which narrows the ground state's gap by 0.13 eV. Unless it is said below, a deep level stays put while those edges move, so its depth changes by that edge's shift.", "The formation energies and levels are from single points in our DFT code with r²SCAN, at the same k-point, on the structures that VASP relaxed: the perfect cell's and the defect's at charges of +1, 0, −1, −2 and −3. The elements' energies are our DFT code's too, as the chemical potentials are. The structures, the spins, the orbitals that decide which states count and the relaxation that follows a capture are VASP's. So are r²SCAN's own gap and band edges above, and the energy by which the perfect crystal traps a carrier, which therefore compares only roughly with the energies here.", "The level (+1/−3) takes more than one electron at once (negative U), and there the charge 0 lies 0.40 eV higher, −1 lies 0.42 eV higher and −2 lies 0.26 eV higher.", "At a charge of +1, it has 5 O at 1.83 to 2.04 Å, where Te had 5 O at 1.90 to 2.23 Å, and lies 0.3 Å off the site, and one O atom has moved 1.1 Å off its site. At a charge of −3, it has 5 O at 1.78 to 2.17 Å, where Te had 5 O at 1.90 to 2.23 Å, and lies 0.3 Å off the site, and 2 O atoms have moved 1.4 to 1.6 Å off their sites.", "At a charge of −1 it or the atoms near it can rearrange, but the best such structure that was found misses being stable by 0.42 eV where it comes nearest: it has 6 O at 1.90 to 2.10 Å, where Te had 5 O at 1.90 to 2.23 Å, and lies 0.3 Å off the site, and one O atom has moved 1.2 Å towards the defect's site.", "At a charge of −3 the defect can capture a hole from the valence-band top, which frees 2.38 eV. The atoms then move, by 3.6 amu^½ Å in mass-weighted distance, and give 0.66 eV to phonons, so the emission peaks at 1.72 eV. Of that relaxation, 0.22 eV is the correction for the cell's size, mostly for the ions' polarisation beyond it. The motion and its forces are only those within the cell. By the forces that set off that motion, the phonons' mean energy is 51 meV. That makes the band 0.43 eV wide at half its height in the cold, and 0.50 eV at 300 K. The classical barrier to capture and the Huang–Rhys factor are too sensitive to the small forces that were left on the initial structure to be given. Any error in HSE06's gap passes into these energies. This capture is at the level (−2/−3), 2.38 eV above the valence-band top and 1.82 eV below the conduction-band bottom. That isn't among the levels above, since the state at a charge of −2 misses being stable by 0.26 eV where it comes nearest. In that state, with one unpaired electron and 53% of the atoms' spin on one Se, it has 5 O at 1.79 to 2.17 Å, where Te had 5 O at 1.90 to 2.23 Å, and one O atom has moved 1.6 Å off its site. Stiff modes rule the phonons' mean energy, so a Huang–Rhys factor made from it would be a lower bound. The hole is taken from its band's edge, though by this method it first traps itself in this crystal, by 0.54 eV, which would lower the zero-phonon line by as much. In our tests in GaN, this method's emission peaks were 0.15 to 0.9 eV too low.", "O₂ is taken as no richer than at 1000 K and 1 bar, and all else is at 0 K. With the Fermi level less than 0.96 eV above the valence-band top, or less than 1.00 eV below the conduction-band bottom, its energy is below zero, so it would form until it had pushed the Fermi level back.", "Only the nearest neighbours are listed, so longer bonds may be left out. HSE06 often makes so wide a gap too narrow, by a few tenths of an eV or, in the widest, by over 2 eV, so levels may lie further from one edge or both than is given, and one just inside the true gap may be missed. The edges' error also passes into the formation energies of charged states, and of those with a shallow or localised carrier.", "The remaining notes are on the crystal's structure and ground state.", "The crystal's structure is within 0.1 Å of space group Ima2.", "The crystal's relaxation began in space group P1 with 12 atoms in the primitive cell, and ended within 0.03 Å of the higher symmetry of space group Cc."]}, "run_times": {"this_property": ["Our DFT code, r²SCAN single point, 7 runs: from 9 s (12 atoms, 45 k-points) to 66 s (60 atoms, 1 k-point, spin-polarised) on 4 vCPUs, summing to 4.0 min.", "Our DFT code, r²SCAN single point (12 atoms, 210 k-points): 10 s on 16 vCPUs (AMD EPYC).", "Our DFT code, HSE06 single point with band energies (12 atoms, 45 k-points, bands at 6 k-points): 77 s on 16 vCPUs (AMD EPYC).", "Our DFT code, r²SCAN single point with band energies (12 atoms, 112 k-points, bands at 4 k-points): 23 s on 4 vCPUs (AMD EPYC).", "Our DFT code, r²SCAN DFPT Γ-point phonons, permittivity and Born charges with their ground state (12 atoms, 45 k-points, 256-point k-mesh for the density and further k-points of its own for the field's response): 62 s on 16 vCPUs (AMD EPYC).", "Our DFT code, r²SCAN DFPT Γ-point phonons with their ground state (12 atoms, 200 k-points): 77 s on 16 vCPUs (AMD EPYC).", "pydefect, finite-size charge corrections, 19 runs: 2 to 3 s each on 4 vCPUs (AMD EPYC), summing to 54 s.", "Its runs, timed or not, include those on the perfect crystal, and any on an element, but not those behind its hull of competing phases."]}}